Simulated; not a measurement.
{"material": "amorphous Zn₀.₇Ti₀.₃O₁.₁₁N₀.₁₂ on monolayer MoTe₂", "family": "amorphous insulators on monolayer channels", "design": {"channel": "MoTe2", "host": "Zn", "guest": "Ti", "share": 0.3, "nitrogen": 0.1}, "what": "one periodic stack of amorphous Zn₀.₇Ti₀.₃O₁.₁₁N₀.₁₂ and monolayer MoTe₂, with two interfaces", "formula": "Mo12Ti23Zn54H8N10O89Te24", "method": "A stack is periodic, with one perfect trigonal prismatic sheet of 12 formula units between the two faces of a film of the insulator. The film was melted and quenched alone by the learned potential PET-MAD, with every mass set to 25 u, and four hydrogens on each face, which extra anions balance (two H₂O in an oxide). Restraints kept it within 21 Å, the anions apart, and each hydrogen on an anion near its face. That potential, with D3's dispersion, laid the sheet on the film and set the stack's height. Then r²SCAN+rVV10 relaxed its atoms for up to about eight steps at Γ, and r²SCAN at one other k-point lined up the sheet and the film's middle by the potentials at their atoms. The insulator's edges are medians over 6 cells of the glass alone, which PET-MAD quenched and r²SCAN relaxed. They are from PBE0 with 1/ε∞ of exact exchange, in one snapshot of PET-MAD's zero-point and 300 K vibrations. The sheet is cut from the 2H crystal, as r²SCAN+rVV10 relaxes that. Its edges are the free sheet's in HSE06, each moved as spin–orbit coupling moves r²SCAN's. The code is our DFT code, but for the crystal, the spin–orbit shifts and the glass's ε∞, which are VASP's.", "check_against_measurements": {"summary": "This method failed its check, against 20 barriers for holes by photoemission on MoS₂ and WS₂ of one or more layers. A change of insulator was 1.31 eV off (root mean square), where 0.5 was allowed and predicting no change gives 1.28. The values were 1.0 eV off, and the worst, one each of TiO₂ and ZnO, 2.5 eV. Three changes of channel on silica were 0.95 eV off, against 0.57. Six conduction edges by internal photoemission were from 0.4 eV too low to 1.4 eV too high. These figures are from before hydrogen was tethered to the anions in the melt. The channel's gap, which the barrier for electrons subtracts, is unchecked, as are the density, the permittivity and the bonds.", "properties": {}}, "caveats": ["The barriers rest on the dipoles of the film's faces, which the potential and the assumed amount of hydrogen set, and the standard errors leave that out. The potential feels no long-range field, and nothing keeps a film unpolarised. So a stack's barriers are for the film's middle, between faces whose own can differ by 2 eV. An insulator that is grown on a sheet may meet it quite differently, and its screening of the sheet's gap isn't included.", "A stack has a gap if r²SCAN gives it over 0.3 eV at its one k-point. The others are averaged in, and the mean is unsound if they are the majority.", "By our own rule, a cell is partly crystallised if its cations' strongest Bragg peak is over half a perfect crystal's. Glassy ones have 0.15 to 0.4 of it, and some lie between.", "The hybrid's gaps of these glasses can miss those of real films by about 2 eV either way. Silica's is 9.9 eV against a measured 8.9 (Afanas'ev and Stesmans, 2000).", "The quick quench leaves defects in some films, such as molecules of water, or silicon with under four anions."], "this_stack": {"electron_barrier_ev": 1.044, "hole_barrier_ev": 1.532, "r2scan_gap_at_one_k_point_ev": 1.501}, "mean_of_all_stacks": {"electron_barrier_ev": 0.998, "hole_barrier_ev": 1.577, "percent_with_a_gap": 100.0}, "partly_crystallised": false, "strongest_bragg_peak_of_the_cations": 0.244, "closest_pair_across_without_hydrogen": {"atoms": "Te–O", "angstrom": 3.07}, "hydrogens_on_no_anion": 0, "oxygens_with_two_or_more_hydrogens": 0, "quench_ps": 16.2, "structure_from_learned_potential": {"lattice_angstrom": [[12.271, 0.0, 0.0], [-6.135, 10.627, 0.0], [0.0, 0.0, 26.387]], "sites_fractional": [["Mo", 0.1842, 0.6699, 0.0686], ["Te", 0.8494, 0.3354, 0.0005], ["Te", 0.8529, 0.3385, 0.134], ["Mo", 0.3515, 0.0032, 0.0678], ["Te", 0.018, 0.6693, 0.9995], ["Te", 0.0173, 0.6703, 0.1362], ["Mo", 0.1858, 0.1701, 0.0667], ["Te", 0.8493, 0.8353, 0.9987], ["Te", 0.851, 0.8357, 0.136], ["Mo", 0.3514, 0.5025, 0.0678], ["Te", 0.0182, 0.17, 0.9998], ["Te", 0.0201, 0.1704, 0.134], ["Mo", 0.5173, 0.8347, 0.0686], ["Te", 0.185, 0.5056, 0.0001], ["Te", 0.1859, 0.5028, 0.1362], ["Mo", 0.5193, 0.3354, 0.0687], ["Te", 0.1841, 0.002, 0.9989], ["Te", 0.1827, 0.0022, 0.1341], ["Mo", 0.6834, 0.6698, 0.0678], ["Te", 0.3554, 0.3358, 0.0005], ["Te", 0.3504, 0.3352, 0.1361], ["Mo", 0.8514, 0.0019, 0.0678], ["Te", 0.517, 0.6691, 0.9992], ["Te", 0.5161, 0.6676, 0.1367], ["Mo", 0.6832, 0.1678, 0.0683], ["Te", 0.3514, 0.8358, 0.0003], ["Te", 0.3507, 0.8366, 0.1366], ["Mo", 0.8509, 0.5049, 0.0675], ["Te", 0.5183, 0.1687, 0.9998], ["Te", 0.5169, 0.1677, 0.1369], ["Mo", 0.0157, 0.8351, 0.0669], ["Te", 0.6834, 0.5027, 0.9996], ["Te", 0.6844, 0.5042, 0.1363], ["Mo", 0.0199, 0.338, 0.0675], ["Te", 0.6845, 0.0013, 0.0007], ["Te", 0.6844, 0.0014, 0.1364], ["O", 0.417, 0.0121, 0.4986], ["Ti", 0.1343, 0.01, 0.3902], ["O", 0.7124, 0.5755, 0.4384], ["Ti", 0.492, 0.1644, 0.4676], ["O", 0.2055, 0.1036, 0.8468], ["Zn", 0.3648, 0.4936, 0.3958], ["O", 0.6994, 0.2817, 0.6112], ["Zn", 0.1814, 0.4267, 0.2789], ["Ti", 0.243, 0.8258, 0.6306], ["O", 0.4967, 0.5297, 0.7143], ["O", 0.941, 0.8416, 0.8464], ["O", 0.4813, 0.4427, 0.3686], ["O", 0.6579, 0.5559, 0.2874], ["Zn", 0.4898, 0.7167, 0.7776], ["O", 0.2822, 0.2476, 0.6233], ["Zn", 0.9852, 0.1361, 0.2689], ["O", 0.9995, 0.6713, 0.5022], ["N", 0.2255, 0.3784, 0.894], ["O", 0.952, 0.357, 0.7714], ["Zn", 0.3031, 0.0439, 0.7973], ["O", 0.1768, 0.0285, 0.4611], ["O", 0.7582, 0.4845, 0.5406], ["Zn", 0.4082, 0.6798, 0.2859], ["O", 0.7414, 0.3532, 0.8383], ["Ti", 0.1496, 0.8787, 0.7236], ["O", 0.531, 0.4634, 0.5428], ["O", 0.7045, 0.8538, 0.876], ["Zn", 0.2538, 0.4385, 0.4946], ["O", 0.4629, 0.3785, 0.8385], ["O", 0.1341, 0.1386, 0.247], ["N", 0.4658, 0.7879, 0.5314], ["Zn", 0.4078, 0.3042, 0.5692], ["Ti", 0.934, 0.489, 0.3664], ["Zn", 0.8202, 0.1895, 0.743], ["O", 0.6115, 0.56, 0.6331], ["O", 0.508, 0.294, 0.6874], ["Ti", 0.7612, 0.7822, 0.8347], ["Zn", 0.4528, 0.051, 0.571], ["O", 0.4505, 0.1197, 0.3984], ["O", 0.1763, 0.7363, 0.574], ["O", 0.6867, 0.616, 0.8552], ["Zn", 0.7652, 0.7545, 0.4558], ["O", 0.0342, 0.821, 0.3971], ["Ti", 0.4546, 0.2726, 0.3659], ["Zn", 0.0228, 0.4122, 0.5752], ["Zn", 0.9194, 0.371, 0.2525], ["Ti", 0.5616, 0.5355, 0.8092], ["Zn", 0.5701, 0.0752, 0.8267], ["Zn", 0.2663, 0.2218, 0.4565], ["N", 0.0102, 0.0523, 0.3934], ["Zn", 0.1739, 0.9982, 0.5981], ["O", 0.8361, 0.0465, 0.3109], ["O", 0.7965, 0.9741, 0.5795], ["Ti", 0.8869, 0.7223, 0.6705], ["O", 0.6865, 0.7038, 0.5272], ["O", 0.2587, 0.8202, 0.7072], ["O", 0.3036, 0.0024, 0.2402], ["Zn", 0.541, 0.4672, 0.4668], ["O", 0.3753, 0.7929, 0.6381], ["O", 0.0742, 0.8147, 0.6568], ["Zn", 0.4129, 0.9476, 0.2695], ["Zn", 0.9745, 0.6388, 0.5764], ["O", 0.3809, 0.6452, 0.3682], ["O", 0.6609, 0.7205, 0.7765], ["Zn", 0.6728, 0.126, 0.6529], ["O", 0.8606, 0.8085, 0.3161], ["O", 0.8605, 0.3409, 0.3277], ["O", 0.5963, 0.7702, 0.613], ["O", 0.5522, 0.7862, 0.7067], ["Ti", 0.1292, 0.4171, 0.7622], ["Zn", 0.0181, 0.0249, 0.8543], ["O", 0.2656, 0.176, 0.3732], ["Zn", 0.8903, 0.2045, 0.3478], ["Zn", 0.2403, 0.3799, 0.6456], ["O", 0.0496, 0.0252, 0.5818], ["Zn", 0.2445, 0.7423, 0.7919], ["O", 0.5134, 0.2306, 0.5447], ["O", 0.9201, 0.8658, 0.4928], ["O", 0.6268, 0.338, 0.3569], ["N", 0.3184, 0.0038, 0.6199], ["Ti", 0.6207, 0.9031, 0.5699], ["Zn", 0.5624, 0.1927, 0.7306], ["O", 0.9597, 0.5937, 0.8238], ["O", 0.3143, 0.77, 0.2787], ["Zn", 0.3327, 0.6628, 0.5764], ["Zn", 0.4661, 0.4425, 0.2885], ["O", 0.3678, 0.5524, 0.6219], ["O", 0.812, 0.1478, 0.4136], ["Zn", 0.5201, 0.035, 0.3638], ["O", 0.2475, 0.7543, 0.4484], ["O", 0.1815, 0.5223, 0.533], ["O", 0.2311, 0.0467, 0.7239], ["Zn", 0.0598, 0.8355, 0.4719], ["O", 0.3555, 0.5033, 0.2709], ["O", 0.0677, 0.2825, 0.3188], ["O", 0.6605, 0.2396, 0.475], ["Ti", 0.0033, 0.7542, 0.8096], ["Zn", 0.8509, 0.9347, 0.3612], ["O", 0.9796, 0.3957, 0.8809], ["O", 0.1708, 0.3184, 0.7954], ["Zn", 0.8199, 0.5688, 0.2719], ["O", 0.0056, 0.1624, 0.5105], ["Zn", 0.559, 0.7774, 0.3712], ["Ti", 0.5159, 0.6387, 0.6545], ["N", 0.1755, 0.854, 0.7992], ["Zn", 0.2839, 0.299, 0.8433], ["O", 0.8646, 0.5852, 0.3494], ["Ti", 0.8985, 0.4232, 0.8247], ["O", 0.8654, 0.715, 0.5986], ["Zn", 0.2512, 0.6749, 0.3895], ["Zn", 0.2595, 0.1097, 0.2826], ["Zn", 0.8433, 0.5518, 0.4694], ["Zn", 0.2781, 0.5187, 0.8509], ["O", 0.771, 0.0345, 0.702], ["Ti", 0.74, 0.8856, 0.7251], ["Zn", 0.8244, 0.4114, 0.6602], ["O", 0.6222, 0.016, 0.8836], ["Ti", 0.6996, 0.3122, 0.5468], ["Zn", 0.8449, 0.1269, 0.5417], ["O", 0.8548, 0.2907, 0.5339], ["O", 0.2607, 0.2855, 0.5253], ["Zn", 0.9918, 0.0334, 0.4663], ["Zn", 0.8346, 0.2805, 0.4586], ["Zn", 0.5208, 0.6823, 0.5062], ["O", 0.8174, 0.9433, 0.7896], ["Zn", 0.1247, 0.2309, 0.3759], ["O", 0.6369, 0.4631, 0.7661], ["O", 0.9051, 0.4509, 0.4334], ["O", 0.8148, 0.8162, 0.6859], ["O", 0.0009, 0.6992, 0.2704], ["Zn", 0.6648, 0.252, 0.3051], ["O", 0.2181, 0.3493, 0.428], ["Zn", 0.0498, 0.2762, 0.8852], ["O", 0.0978, 0.5864, 0.3518], ["Ti", 0.5979, 0.464, 0.6993], ["O", 0.5296, 0.9254, 0.4126], ["N", 0.4804, 0.1421, 0.7964], ["Ti", 0.7767, 0.0226, 0.8474], ["Zn", 0.5732, 0.3135, 0.8202], ["O", 0.441, 0.5848, 0.8228], ["Zn", 0.3421, 0.1554, 0.6672], ["O", 0.1717, 0.4271, 0.6992], ["O", 0.7903, 0.5531, 0.683], ["O", 0.4483, 0.2898, 0.4496], ["O", 0.9629, 0.5018, 0.6152], ["O", 0.5217, 0.024, 0.6983], ["O", 0.6911, 0.9966, 0.5019], ["Ti", 0.9946, 0.7898, 0.3277], ["Zn", 0.1505, 0.6512, 0.5028], ["Zn", 0.1371, 0.6574, 0.2754], ["Ti", 0.6939, 0.985, 0.4354], ["Zn", 0.6794, 0.5199, 0.3657], ["N", 0.7145, 0.8501, 0.4128], ["Ti", 0.1142, 0.1949, 0.5638], ["Ti", 0.4398, 0.8612, 0.7044], ["N", 0.5865, 0.7951, 0.2958], ["O", 0.4231, 0.8287, 0.776], ["O", 0.0885, 0.4952, 0.2472], ["O", 0.201, 0.5716, 0.7995], ["O", 0.1304, 0.9511, 0.3194], ["O", 0.4306, 0.5401, 0.4666], ["Ti", 0.6795, 0.5798, 0.5674], ["Zn", 0.6859, 0.7227, 0.2892], ["O", 0.4198, 0.2607, 0.296], ["N", 0.5775, 0.0698, 0.2954], ["O", 0.902, 0.2134, 0.2292], ["O", 0.7383, 0.2634, 0.7049], ["Zn", 0.8754, 0.8754, 0.5643], ["Zn", 0.6595, 0.9712, 0.29], ["O", 0.9718, 0.7703, 0.7427], ["O", 0.7633, 0.3909, 0.2497], ["O", 0.0819, 0.2989, 0.6], ["Zn", 0.4118, 0.8577, 0.4771], ["N", 0.9323, 0.1077, 0.8758], ["O", 0.5923, 0.0255, 0.594], ["O", 0.7402, 0.1183, 0.8051], ["H", 0.7177, 0.3748, 0.2182], ["H", 0.1245, 0.1008, 0.2141], ["H", 0.2238, 0.9256, 0.2376], ["H", 0.8203, 0.1521, 0.2165], ["H", 0.2645, 0.3971, 0.9289], ["H", 0.9522, 0.4059, 0.914], ["H", 0.5676, 0.9372, 0.9], ["H", 0.2314, 0.0887, 0.8795]]}, "structure_after_r2scan": {"lattice_angstrom": [[12.271, 0.0, 0.0], [-6.135, 10.627, 0.0], [0.0, 0.0, 26.387]], "sites_fractional": [["Mo", 0.235, 0.7303, 0.0683], ["Te", 0.902, 0.3983, 0.0033], ["Te", 0.9038, 0.3984, 0.1344], ["Mo", 0.4041, 0.0661, 0.0674], ["Te", 0.0698, 0.7314, 0.9993], ["Te", 0.0718, 0.7338, 0.1373], ["Mo", 0.2368, 0.2321, 0.067], ["Te", 0.902, 0.8981, 1.0], ["Te", 0.9034, 0.8978, 0.1362], ["Mo", 0.4046, 0.5664, 0.0681], ["Te", 0.0674, 0.2304, 0.0006], ["Te", 0.0724, 0.2333, 0.136], ["Mo", 0.5694, 0.8944, 0.0669], ["Te", 0.2376, 0.5664, 0.9998], ["Te", 0.2391, 0.5662, 0.1374], ["Mo", 0.5739, 0.3977, 0.0688], ["Te", 0.2364, 0.065, 0.9989], ["Te", 0.237, 0.0663, 0.1343], ["Mo", 0.7344, 0.7299, 0.0682], ["Te", 0.4084, 0.3994, 0.0008], ["Te", 0.4041, 0.3979, 0.136], ["Mo", 0.9026, 0.0653, 0.0687], ["Te", 0.5697, 0.729, 0.9984], ["Te", 0.5689, 0.7305, 0.1369], ["Mo", 0.7321, 0.2265, 0.0685], ["Te", 0.402, 0.8968, 0.9997], ["Te", 0.4043, 0.8979, 0.1353], ["Mo", 0.9043, 0.5699, 0.0688], ["Te", 0.5709, 0.2313, 0.9991], ["Te", 0.5683, 0.2288, 0.1371], ["Mo", 0.0704, 0.8974, 0.0675], ["Te", 0.7376, 0.5655, 0.9997], ["Te", 0.7376, 0.5663, 0.1374], ["Mo", 0.0742, 0.4001, 0.0686], ["Te", 0.7369, 0.0636, 0.9994], ["Te", 0.7317, 0.0587, 0.1354], ["O", 0.4074, 0.9995, 0.5007], ["Ti", 0.1216, 0.9922, 0.3902], ["O", 0.7009, 0.5596, 0.4385], ["Ti", 0.4819, 0.1504, 0.4691], ["O", 0.1935, 0.0999, 0.8467], ["Zn", 0.3543, 0.4779, 0.3958], ["O", 0.6994, 0.2626, 0.6103], ["Zn", 0.1737, 0.4133, 0.279], ["Ti", 0.2298, 0.8122, 0.6312], ["O", 0.4991, 0.522, 0.7191], ["O", 0.9311, 0.8362, 0.8458], ["O", 0.4699, 0.4258, 0.369], ["O", 0.6471, 0.5391, 0.2882], ["Zn", 0.488, 0.7266, 0.7813], ["O", 0.2705, 0.2353, 0.6232], ["Zn", 0.9762, 0.1267, 0.2677], ["O", 0.988, 0.6551, 0.5024], ["N", 0.2219, 0.3779, 0.8939], ["O", 0.9414, 0.3525, 0.7718], ["Zn", 0.2927, 0.0421, 0.7968], ["O", 0.1636, 0.0113, 0.4615], ["O", 0.7481, 0.4719, 0.5422], ["Zn", 0.396, 0.6625, 0.2869], ["O", 0.7326, 0.3482, 0.8405], ["Ti", 0.139, 0.8703, 0.7244], ["O", 0.5201, 0.4515, 0.5442], ["O", 0.6964, 0.8434, 0.8737], ["Zn", 0.2426, 0.4239, 0.4943], ["O", 0.4506, 0.3706, 0.8286], ["O", 0.1191, 0.117, 0.247], ["N", 0.4556, 0.7741, 0.5317], ["Zn", 0.3972, 0.2908, 0.5694], ["Ti", 0.924, 0.4761, 0.3665], ["Zn", 0.8105, 0.1844, 0.745], ["O", 0.6024, 0.5516, 0.6343], ["O", 0.4999, 0.2827, 0.6843], ["Ti", 0.752, 0.7728, 0.8311], ["Zn", 0.4448, 0.0398, 0.5736], ["O", 0.4407, 0.1052, 0.4001], ["O", 0.1647, 0.7247, 0.5744], ["O", 0.677, 0.6053, 0.8449], ["Zn", 0.7553, 0.7402, 0.4555], ["O", 0.0203, 0.8045, 0.3978], ["Ti", 0.443, 0.2562, 0.3667], ["Zn", 0.0124, 0.3992, 0.5742], ["Zn", 0.914, 0.362, 0.2526], ["Ti", 0.547, 0.5255, 0.7984], ["Zn", 0.5378, 0.0326, 0.8203], ["Zn", 0.2552, 0.2061, 0.4565], ["N", 0.9989, 0.0367, 0.3928], ["Zn", 0.1629, 0.9851, 0.5976], ["O", 0.8257, 0.034, 0.3095], ["O", 0.7856, 0.9614, 0.5794], ["Ti", 0.8783, 0.714, 0.6701], ["O", 0.6762, 0.6907, 0.5274], ["O", 0.2482, 0.8096, 0.7092], ["O", 0.2889, 0.9809, 0.2401], ["Zn", 0.5309, 0.4529, 0.4683], ["O", 0.3629, 0.7814, 0.6392], ["O", 0.0628, 0.8026, 0.6577], ["Zn", 0.4036, 0.9323, 0.269], ["Zn", 0.961, 0.6242, 0.5762], ["O", 0.3672, 0.6289, 0.369], ["O", 0.6525, 0.725, 0.7722], ["Zn", 0.6715, 0.1095, 0.6547], ["O", 0.8497, 0.7936, 0.3163], ["O", 0.853, 0.3288, 0.3276], ["O", 0.585, 0.7574, 0.6139], ["O", 0.5392, 0.781, 0.7069], ["Ti", 0.1176, 0.4135, 0.7619], ["Zn", 0.0044, 0.0183, 0.8534], ["O", 0.2556, 0.1597, 0.375], ["Zn", 0.8808, 0.1908, 0.3475], ["Zn", 0.2283, 0.3668, 0.6451], ["O", 0.038, 0.012, 0.5825], ["Zn", 0.2397, 0.7425, 0.792], ["O", 0.506, 0.2193, 0.5468], ["O", 0.9097, 0.8505, 0.493], ["O", 0.6152, 0.3209, 0.3572], ["N", 0.3059, 0.9899, 0.6207], ["Ti", 0.6093, 0.8899, 0.5698], ["Zn", 0.5535, 0.1841, 0.7302], ["O", 0.9546, 0.5898, 0.8248], ["O", 0.3053, 0.7545, 0.2779], ["Zn", 0.3253, 0.6505, 0.5778], ["Zn", 0.4558, 0.424, 0.2891], ["O", 0.3599, 0.5427, 0.6256], ["O", 0.7981, 0.1331, 0.4126], ["Zn", 0.5085, 0.0211, 0.3638], ["O", 0.2349, 0.7419, 0.449], ["O", 0.1738, 0.5098, 0.5335], ["O", 0.2184, 0.0377, 0.7235], ["Zn", 0.0496, 0.8197, 0.4727], ["O", 0.3474, 0.4871, 0.2715], ["O", 0.0592, 0.269, 0.3189], ["O", 0.6513, 0.2267, 0.4764], ["Ti", 0.9953, 0.749, 0.8104], ["Zn", 0.8392, 0.921, 0.3602], ["O", 0.9702, 0.3881, 0.88], ["O", 0.1546, 0.3164, 0.7992], ["Zn", 0.8085, 0.5524, 0.2715], ["O", 0.9947, 0.1476, 0.5104], ["Zn", 0.5448, 0.7608, 0.3733], ["Ti", 0.5091, 0.6313, 0.6571], ["N", 0.1671, 0.851, 0.8], ["Zn", 0.2768, 0.2957, 0.8437], ["O", 0.8534, 0.571, 0.3492], ["Ti", 0.8882, 0.4184, 0.8256], ["O", 0.856, 0.7046, 0.5984], ["Zn", 0.2397, 0.662, 0.3902], ["Zn", 0.2472, 0.0904, 0.2819], ["Zn", 0.8317, 0.5372, 0.4699], ["Zn", 0.2721, 0.5143, 0.8486], ["O", 0.7585, 0.03, 0.6999], ["Ti", 0.7343, 0.8816, 0.7248], ["Zn", 0.8183, 0.3982, 0.6599], ["O", 0.6008, 0.9908, 0.881], ["Ti", 0.6908, 0.2987, 0.5473], ["Zn", 0.8342, 0.1142, 0.5415], ["O", 0.8483, 0.279, 0.5324], ["O", 0.2499, 0.2709, 0.525], ["Zn", 0.9825, 0.0182, 0.4662], ["Zn", 0.8241, 0.2669, 0.4577], ["Zn", 0.5105, 0.6683, 0.5055], ["O", 0.8162, 0.9425, 0.7877], ["Zn", 0.1158, 0.2148, 0.3755], ["O", 0.6358, 0.4484, 0.7633], ["O", 0.8948, 0.438, 0.4334], ["O", 0.8059, 0.8091, 0.6853], ["O", 0.9897, 0.6829, 0.2705], ["Zn", 0.6568, 0.2387, 0.3047], ["O", 0.2069, 0.3343, 0.4279], ["Zn", 0.0461, 0.2727, 0.8804], ["O", 0.0876, 0.5748, 0.3514], ["Ti", 0.5956, 0.4511, 0.698], ["O", 0.5169, 0.9098, 0.4127], ["N", 0.4705, 0.1318, 0.7958], ["Ti", 0.7649, 0.0133, 0.8469], ["Zn", 0.565, 0.3026, 0.82], ["O", 0.4326, 0.5796, 0.818], ["Zn", 0.3315, 0.1439, 0.6669], ["O", 0.1605, 0.4128, 0.6996], ["O", 0.7852, 0.5436, 0.6809], ["O", 0.4381, 0.2756, 0.4509], ["O", 0.9565, 0.4906, 0.6154], ["O", 0.5094, 0.0161, 0.6961], ["O", 0.6798, 0.9841, 0.5019], ["Ti", 0.9819, 0.7723, 0.3281], ["Zn", 0.141, 0.638, 0.504], ["Zn", 0.1279, 0.6437, 0.275], ["Ti", 0.6817, 0.9706, 0.4352], ["Zn", 0.668, 0.5033, 0.3659], ["N", 0.704, 0.8365, 0.4132], ["Ti", 0.1034, 0.1814, 0.5637], ["Ti", 0.4297, 0.8549, 0.7043], ["N", 0.5742, 0.7784, 0.2981], ["O", 0.4235, 0.8407, 0.7798], ["O", 0.0839, 0.4826, 0.246], ["O", 0.1962, 0.5711, 0.7972], ["O", 0.1216, 0.9341, 0.3206], ["O", 0.4197, 0.5249, 0.4666], ["Ti", 0.6689, 0.5683, 0.5684], ["Zn", 0.6728, 0.7047, 0.2914], ["O", 0.4061, 0.2416, 0.2968], ["N", 0.5679, 0.0565, 0.2954], ["O", 0.8892, 0.2014, 0.2284], ["O", 0.729, 0.2553, 0.7055], ["Zn", 0.8645, 0.863, 0.5639], ["Zn", 0.6466, 0.954, 0.2914], ["O", 0.9613, 0.7627, 0.7437], ["O", 0.754, 0.3759, 0.2493], ["O", 0.0708, 0.2859, 0.5999], ["Zn", 0.3996, 0.8447, 0.4781], ["N", 0.9209, 0.1037, 0.8754], ["O", 0.5808, 0.0096, 0.5953], ["O", 0.7188, 0.0983, 0.8031], ["H", 0.7076, 0.3551, 0.2177], ["H", 0.1078, 0.0779, 0.2142], ["H", 0.2088, 0.9033, 0.2384], ["H", 0.8012, 0.1386, 0.2305], ["H", 0.2598, 0.3972, 0.929], ["H", 0.9314, 0.3816, 0.9129], ["H", 0.5561, 0.9107, 0.898], ["H", 0.2198, 0.0842, 0.8792]]}, "definitions": "The barrier for holes is the channel's valence edge less the insulator's, and that for electrons is the insulator's conduction edge less the channel's. By our own rule, the glass's valence edge passes over one filled level for every 20 anions, which in oxides usually puts it 0.2 to 0.7 eV under the highest, and with nitrogen can put it further. Its conduction edge passes over up to as many empty levels that are spread over fewer than ten atoms.", "run_times": ["r²SCAN and HSE06 on the channel in our DFT code, 2 runs (3 to 12 atoms): 17 to 235 s each on 16 vCPUs (AMD EPYC, Intel Xeon).", "melt, quench and vibrations of the glass with PET-MAD, 6 runs (127 atoms): 1,674 to 3,552 s each on 4 vCPUs (AMD EPYC, Intel Xeon).", "r²SCAN relaxation of the glass in our DFT code, 6 runs (127 atoms): 300 to 844 s each on 16 vCPUs (AMD EPYC, Intel Xeon).", "levels of the glass in our DFT code, once with HSE06 and twice with dielectric-dependent PBE0, 6 runs (127 atoms): 489 to 1,199 s each on 16 vCPUs (AMD EPYC, Intel Xeon).", "melt and quench of the film with PET-MAD, 16 runs (184 atoms): 2,825 to 3,711 s each on 4 vCPUs (AMD EPYC).", "relaxation of the sheet on the film with PET-MAD and D3, 16 runs (220 atoms): 609 to 1,200 s each on 4 vCPUs (AMD EPYC).", "r²SCAN+rVV10 relaxation of the stack in our DFT code, 16 runs (220 atoms): 137 to 630 s each on 16 vCPUs (AMD EPYC, Intel Xeon)."]}